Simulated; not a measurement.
{"formula": "Hf3Ga", "space_group": "Cmcm", "property": "orbital make-up of the electronic states", "method": {"name": "r²SCAN, with Löwdin's projections of the states", "program": "our DFT code", "known_error": "In our tests on 61 crystals, our DFT code and VASP agreed within 0.05 eV on a centre and 1 point on a share nine times in ten, but another choice of orbitals often changes a share by 10 to 60% of itself, and typically moves a centre by 0.1 eV, or by 0.3 for an early metal's d and 0.7 for a metal's p."}, "notes": ["Our DFT code projects the states on free atoms' orbitals, made orthogonal by Löwdin's method, and our own script averages over energy, so counts and shares are approximate.", "A shell's centre is the mean energy of the middle 80% of its filled states, over all its element's atoms, and its marks are the means around their 10% and 90% points. Its count includes its share of the bonds, so a formally empty shell has one too.", "Energies are from the Fermi level, and states are counted down to −17 eV. A shell may have gaps between its marks, so its centre is a mean and needn't be a level. Weight in a distant band can pull a mark far out, and the centre too.", "Densities of states are of both spins, and are converged to about 5%, except beside narrow peaks and in dips. Those at the Fermi level are averaged over about 0.1 eV, so beside a steep edge they take in its tail.", "The rest of the states lies in shells that aren't named, such as most elements' outer s, or in no orbital, as between the atoms. Most metals' empty p shells aren't projected on, so their neighbours' counts and shares take in part of that weight.", "These states are calculated without spin–orbit coupling, which would split Hf 5d."], "structure": {"cell": {"a": 3.302, "b": 10.947, "c": 9.072}, "sites": [["Hf", "4c", 0, 0.0509, 0.25], ["Hf", "8f", 0, 0.3662, 0.0315], ["Ga", "4c", 0, 0.765, 0.25]], "relaxed_in": "r²SCAN", "starting_structure": "a calculated one from the Alexandria database"}, "values": {"filled_shells": {"Hf 5d": {"electrons_per_atom": 3.0, "centre_eV": -1.55, "lower_mark_eV": -4.2, "upper_mark_eV": -0.3}, "Ga 4s": {"electrons_per_atom": 1.1, "centre_eV": -6.73, "lower_mark_eV": -8.3, "upper_mark_eV": -3.0}, "Ga 4p": {"electrons_per_atom": 2.5, "centre_eV": -2.47, "lower_mark_eV": -5.2, "upper_mark_eV": -0.6}}, "states_at_the_fermi_level_per_eV_per_atom": 0.96, "mean_states_per_eV_per_atom_in_ranges_from_the_fermi_level": {"−1.5 to 0 eV": 1.02, "−0.3 to 0 eV": 0.98, "0 to 0.3 eV": 0.82, "0 to 1.5 eV": 0.76}, "shares_at_the_fermi_level_percent": {"Hf 5d": 79, "Ga 4p": 11, "Ga 4s": 1, "the rest": 9}, "states_at_the_fermi_level_per_eV_per_atom_of_its_element": {"Hf 5d": 1.0, "Ga 4s": 0.031, "Ga 4p": 0.44}}, "ground_state": {"method": "r²SCAN", "program": "our DFT code", "energy_above_hull_meV_per_atom": 55, "magnetic_order": "none"}, "notes_on_the_results": {"notes": ["Within 1.5 eV of the Fermi level the density of states, per eV and atom and averaged over about 0.1 eV, is highest (1.38) at −0.60 eV. It stays above half of that from −2.03 to +0.28 eV, which reaches beyond those 1.5 eV. Within 1.5 eV of the Fermi level it is lowest (0.51) at +0.55 eV."]}, "run_times": {"this_property": ["Our DFT code, r²SCAN single point with density of states (8 atoms, 484 k-points, 3,528-point k-mesh for the density of states): 52 s on 16 vCPUs (AMD EPYC)."]}}